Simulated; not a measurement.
{"formula": "NaCrP2S6", "space_group": "P2_1/c", "property": "relaxed structure and formation energy", "method": {"name": "r²SCAN", "program": "dft", "known_error": "On compounds other than oxides and halides in our tests, it missed measured formation enthalpies by 0.06 eV per atom and volumes by 1.6% on average. Its competing phases and elements may have used one too. Put on one zero, their energies agreed within 0.13 meV per atom in nine of ten, but about one magnetic run in fifty ended in another state."}, "notes": ["The hull is built from a list of measured and predicted phases of these elements, in the same method. Most of those were relaxed by a learned potential and then loosely by DFT, which in a few left the potential's cell as it was.", "In our tests the cohesive energies of 22 transition metals missed by 0.4 eV per atom on average, and a compound carries its elements' errors in proportion.", "A label such as P1 counts that element's sites, in the structure's order.", "The relaxed crystal is itself among the listed phases, one from the Materials Project.", "r²SCAN can choose the wrong magnetic order, or give one to a crystal that really has none."], "caution": "Some of these results are doubtful; see the notes after them.", "structure": {"cell": {"a": 7.309, "b": 5.91, "c": 22.472, "beta": 108.63}, "sites": [["Na", "4e", 0.241, 0.0683, 0.2786], ["Cr", "4e", 0.0236, 0.7484, 0.5396], ["P", "4e", 0.0837, 0.7426, 0.8852], ["P", "4e", 0.2276, 0.2433, 0.1283], ["S", "4e", 0.1558, 0.0892, 0.397], ["S", "4e", 0.1517, 0.6187, 0.3153], ["S", "4e", 0.1871, 0.5798, 0.4713], ["S", "4e", 0.2306, 0.0803, 0.547], ["S", "4e", 0.2835, 0.5905, 0.6248], ["S", "4e", 0.3726, 0.1039, 0.7067]], "relaxed_in": "r²SCAN", "before_relaxation": {"source": "a calculated one from the Materials Cloud three-dimensional crystals database, as copied in the data set Massive Atomic Diversity", "space_group": "P2_1/c", "cell": {"a": 7.369, "b": 5.874, "c": 22.045, "beta": 109.3}, "sites": [["Na", "4e", 0.2391, 0.0386, 0.2734], ["Cr", "4e", 0.0227, 0.7492, 0.542], ["P", "4e", 0.0884, 0.7441, 0.8865], ["P", "4e", 0.222, 0.2451, 0.1295], ["S", "4e", 0.1578, 0.0919, 0.3965], ["S", "4e", 0.1593, 0.6056, 0.3171], ["S", "4e", 0.1831, 0.5766, 0.4752], ["S", "4e", 0.222, 0.0766, 0.546], ["S", "4e", 0.2768, 0.5939, 0.6289], ["S", "4e", 0.3661, 0.0965, 0.7098]]}}, "values": {"formation_energy_eV_per_atom": -0.721, "energy_above_hull_meV_per_atom": 12, "cohesive_energy_eV_per_atom": 3.63, "band_gap_eV": 2.08, "gap_is_direct": true, "least_direct_gap_eV": 2.08, "density_g_per_cm3": 2.38, "volume_Å3_per_atom": 22.99, "magnetic_order": "antiferromagnetic", "kind_of_order_is_decided_in_this_method": true, "net_moment_μB_per_formula_unit": 0.0, "dimensions_of_bonding": 3, "is_polar": false, "nearest_neighbours_Å": {"P–S": 1.96, "Cr–S": 2.41, "Na–S": 2.88}, "neighbours": {"Na": "6 S (5 at 2.88 to 2.98 and 1 at 3.47 Å) [1 more S at 3.69 Å]", "Cr": "6 S at 2.41 to 2.45 Å [CrS₆ octahedron, angles 84 to 97°]", "P1 and P2": "3 S at 1.96 to 2.12 Å and 1 P at 2.20 Å", "S1": "1 P at 2.03 Å, 1 Cr at 2.42 Å (P–S–Cr 107°) and 1 Na at 2.92 Å", "S2": "1 P at 1.97 Å and 3 Na (1 at 2.92, 1 at 2.98 and 1 at 3.47 Å)", "S3 and S4": "1 P at 2.11 to 2.12 Å and 2 Cr at 2.44 to 2.45 Å", "S5": "1 P at 2.02 Å and 1 Cr at 2.41 Å (P–S–Cr 107°)", "S6": "1 P at 1.96 Å and 2 Na at 2.88 and 2.92 Å"}, "shortest_distances_of_other_pairs_Å": {"Cr–Cr": 3.39, "Na–P": 3.49}, "lowest_mixture_of_other_formulas": [{"formula": "Na3Cr2P3S12", "space_group": "P2_1/c", "share_of_atoms": 0.667, "formation_energy_eV_per_atom": -0.823, "structure_is_from": "the Materials Project"}, {"formula": "CrPS4", "space_group": "C2/m", "share_of_atoms": 0.2, "formation_energy_eV_per_atom": -0.62, "structure_is_from": "the Materials Project"}, {"formula": "PS", "space_group": "P2_1/c", "share_of_atoms": 0.133, "formation_energy_eV_per_atom": -0.194, "structure_is_by_analogy": true}], "energy_above_that_mixture_meV_per_atom": -23}, "notes_on_the_results": {"notes": ["DFT reaches this structure both by itself and after a learned potential has taken the relaxation's first steps. No distortion of lower symmetry was looked for, except any that an order of spins or orbitals brings, so the crystal may be unstable against one.", "Through its 6 S, Na shares edges with 2 Na and 1 P, and corners with 4 Na (Na–S–Na 131 to 135°), 1 Cr and 4 P. Through its 6 S, Cr shares edges with 2 Cr, and corners with 1 Na and 6 P. Through its 3 S, P1 shares an edge with 1 Na, and corners with 2 Na and 3 Cr. Through its 3 S, P2 shares corners with 2 Na and 3 Cr.", "The formation energy is relative to bcc Na, antiferromagnetic bcc Cr, black P (measured enthalpies usually start from red P or else from white P, which lies higher) and orthorhombic S₈.", "The crystal lies 12 meV per atom above another structure of this formula, one from the Materials Project in space group Fdd2. That structure has a formation energy of −0.734 eV per atom and 23.6 Å³ per atom, and is listed with 20 atoms in its primitive cell. On its own mesh of k-points, that structure's gap is 2.1 eV in r²SCAN (a full calculation may find another magnetic order, and a gap that differs by about 1 eV).", "The PS in the mixture lies 30 meV per atom below a measured form, which is in space group C2/c (COD 2106562).", "The band gap is direct, at a point near k = (0.5, 0.38, −0.48). Here k is in the reciprocal axes of the conventional cell.", "Without a U, the gap in r²SCAN of a compound with moments on an open d shell can be several times too narrow."]}, "run_times": {"relaxation_and_ground_state": ["The learned potential PET-OMat, first guess at the structure, which DFT may not use (40 atoms): 10 s on 4 vCPUs (AMD EPYC).", "r²SCAN single point, 18 runs (spin-polarised): from 15 s (40 atoms, 12 k-points, light settings) to 38 s (40 atoms, 50 k-points) on 16 vCPUs (AMD EPYC), summing to 7.4 min.", "r²SCAN single point, 10 runs: from 11 s (40 atoms, 12 k-points, light settings) to 3.0 min (40 atoms, 40 k-points, spin-polarised, light settings) on 4 vCPUs, summing to 12 min.", "r²SCAN relaxation, 2 runs (40 atoms, 12 k-points, spin-polarised): 24 s (6 steps) and 35 s (9 steps) on 16 vCPUs (AMD EPYC).", "r²SCAN relaxation (40 atoms, 12 k-points, spin-polarised, 8 steps): 3.0 min on 4 vCPUs (AMD EPYC 9R45).", "r²SCAN single point with band energies, 4 runs (40 atoms, 40 k-points, spin-polarised): from 95 s (bands at 17 k-points) to 2.7 min (bands at 52 k-points) on 16 vCPUs (AMD EPYC), summing to 8.2 min.", "Together these used 5.4 vCPU-hours."]}}